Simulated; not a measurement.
{"formula": "Li3SmSb2", "space_group": "P-3m1", "property": "phonon spectrum", "method": {"name": "harmonic phonons by finite displacements in r²SCAN", "program": "Our DFT code for the forces and phonopy 4.13 for the interpolation, with our own scripts for the force constants and sums", "known_error": "In our tests on crystals that r²SCAN makes metals without moments, the entropy at 298 K was typically 2% from the measured one and at worst 13% too low (13 crystals), the highest optical frequency at Γ, without any longitudinal shift, typically 4% and at worst 14% (14), and the zone's boundary wasn't tested."}, "notes": ["The force constants are from frozen waves at 8 distinct wavevectors, on a superlattice that is at least 14 Å across.", "The electrons are smeared by 0.15 eV, which weakens any anomaly that comes from the Fermi surface.", "The sums over the modes are given whether or not the crystal survives to each temperature, and leave out anharmonicity, thermal expansion and the electrons' part.", "The sums also lack the part of the 4f electrons that are held in the core.", "The k-points can move a metal's low modes far: in our tests a denser mesh raised one by half in one metal, and made a large imaginary one real in another.", "An instability that the Fermi surface causes between the calculated wavevectors could be missed, as could a weak one to a uniform strain.", "The Debye temperature is that of a Debye spectrum with the same mean frequency, and can lie far from the usual one, which rests on the sound waves.", "The dispersion's lines are in the reciprocal axes of the conventional cell, and run from Γ up to the wave that doubles the primitive cell. A point with * is interpolated, which is least sure for the lowest branches, and can make a real mode imaginary.", "Our tests of these vibrations against measurement had no crystal with a partly filled 4f shell in the core.", "The values leave out spin–orbit coupling.", "The remaining notes are on the crystal's structure and ground state.", "Sm is calculated as trivalent, with its 4f electrons held in the core, so their moment and levels are left out. Its PAW file is pslibrary's, regenerated with an added f projector that was set by agreement with VASP.", "The ground state's values with spin–orbit coupling are our DFT code's without it, plus the changes that VASP finds in r²SCAN, since our DFT code can't add it with our PAW files that hold 4f electrons in the core."], "caution": "Some of these results are doubtful; see the notes after them.", "structure": {"cell": {"a": 4.567, "c": 7.279}, "sites": [["Li", "1a", 0, 0, 0], ["Li", "2d", "1/3", "2/3", 0.1463], ["Sm", "1b", 0, 0, 0.5], ["Sb", "2d", "1/3", "2/3", 0.7526]], "relaxed_in": "r²SCAN", "starting_structure": "a calculated one from the Materials Project"}, "values": {"has_imaginary_modes": false, "highest_frequency_cm-1": 402, "optical_frequencies_at_gamma_cm-1": [94, 94, 98, 98, 113, 124, 203, 203, 241, 279, 293, 370, 370, 387, 387], "frequencies_at_zone_boundary_cm-1": {"A": [44, 44, 77, 77, 78, 98, 104, 104, 151, 205, 205, 244, 285, 314, 370, 370, 388, 388], "L": [64, 70, 86, 90, 92, 94, 118, 128, 129, 194, 197, 204, 286, 313, 365, 384, 392, 400], "M": [72, 79, 84, 91, 92, 97, 110, 127, 128, 196, 197, 206, 283, 307, 365, 378, 393, 400]}, "dispersion_cm-1": {"(ζ, 0, 0)": {"ζ = 0": [0, 0, 0, 94, 94, 98, 98, 113, 124, 203, 203, 241, 279, 293, 370, 370, 387, 387], "ζ = 1/8*": [26, 28, 45, 92, 96, 99, 107, 112, 124, 202, 212, 234, 284, 289, 369, 374, 387, 388], "ζ = 1/4": [50, 51, 74, 89, 100, 103, 111, 115, 131, 200, 213, 220, 284, 297, 366, 379, 390, 391], "ζ = 3/8*": [67, 70, 84, 88, 97, 101, 108, 120, 135, 198, 201, 210, 282, 305, 365, 379, 393, 398], "ζ = 1/2": [72, 79, 84, 91, 92, 97, 110, 127, 128, 196, 197, 206, 283, 307, 365, 378, 393, 400]}, "(ζ, ζ, 0)": {"ζ = 0": [0, 0, 0, 94, 94, 98, 98, 113, 124, 203, 203, 241, 279, 293, 370, 370, 387, 387], "ζ = 1/6*": [47, 66, 77, 96, 98, 110, 112, 112, 132, 197, 213, 214, 284, 297, 375, 375, 384, 395], "ζ = 1/4": [64, 79, 85, 94, 106, 111, 111, 120, 129, 193, 202, 202, 286, 298, 373, 375, 388, 396], "ζ = 1/3*": [72, 78, 78, 107, 108, 108, 120, 120, 121, 193, 193, 199, 291, 291, 372, 376, 392, 392], "ζ = 1/2": [72, 79, 84, 91, 92, 97, 110, 127, 128, 196, 197, 206, 283, 307, 365, 378, 393, 400]}, "(0, 0, ζ)": {"ζ = 0": [0, 0, 0, 94, 94, 98, 98, 113, 124, 203, 203, 241, 279, 293, 370, 370, 387, 387], "ζ = 1/8*": [15, 15, 26, 91, 91, 100, 100, 116, 124, 203, 203, 241, 280, 296, 370, 370, 387, 387], "ζ = 1/4*": [28, 28, 49, 85, 85, 102, 102, 112, 134, 204, 204, 242, 282, 303, 370, 370, 387, 387], "ζ = 3/8*": [39, 39, 68, 80, 80, 103, 103, 104, 146, 205, 205, 243, 284, 311, 370, 370, 388, 388], "ζ = 1/2": [44, 44, 77, 77, 78, 98, 104, 104, 151, 205, 205, 244, 285, 314, 370, 370, 388, 388]}}, "density_of_states": {"bin_width_cm-1": 25, "percent_of_modes": [0, 2, 9, 15, 18, 5, 0, 7, 9, 1, 0, 8, 3, 0, 7, 15, 0]}, "mean_frequency_cm-1": 199, "mean_frequency_by_element_cm-1": {"Li": 298, "Sm": 92, "Sb": 105}, "debye_temperature_of_the_mean_frequency_K": 382, "widest_gap_cm-1": 51, "branch_groups": [{"branches": 9, "range_cm-1": [0, 151], "kinetic_energy_percent": {"Sb": 64, "Sm": 33}}, {"branches": 3, "range_cm-1": [191, 244], "kinetic_energy_percent": {"Li": 94}}, {"branches": 2, "range_cm-1": [279, 314], "kinetic_energy_percent": {"Li": 98}}, {"branches": 4, "range_cm-1": [365, 402], "kinetic_energy_percent": {"Li": 98}}], "zero_point_energy_meV_per_atom": 37.1, "vibrational_free_energy_meV_per_atom": {"50 K": 36, "100 K": 33, "200 K": 14, "298 K": -14, "600 K": -143, "1000 K": -373}, "vibrational_entropy_J_per_K_mol_atoms": {"50 K": 3.8, "100 K": 11.3, "200 K": 23.4, "298 K": 32.0, "600 K": 48.6, "1000 K": 61.1}, "isochoric_heat_capacity_J_per_K_mol_atoms": {"50 K": 7.4, "100 K": 14.2, "200 K": 20.4, "298 K": 22.6, "600 K": 24.3, "1000 K": 24.7}, "isochoric_specific_heat_at_298_K_J_per_g_K": 0.327, "mean_on_site_force_constant_N_per_m": {"Li": 39, "Sm": 84, "Sb": 91}, "rms_displacement_along_one_axis_at_298_K_Å": {"Li": 0.143, "Sm": 0.091, "Sb": 0.09}, "rms_displacement_along_one_axis_at_0_K_Å": {"Li": 0.096, "Sm": 0.037, "Sb": 0.039}, "rms_displacement_by_axis_at_298_K_Å": {"Li": {"c": 0.153, "perpendicular to c": 0.138}, "Sm": {"c": 0.087, "perpendicular to c": 0.093}, "Sb": {"c": 0.093, "perpendicular to c": 0.088}}}, "ground_state": {"method": "r²SCAN", "program": "our DFT code", "energy_above_hull_meV_per_atom": 0, "magnetic_order_without_4f_moments": "none"}, "notes_on_the_results": {"notes": ["The zone's boundary is listed only where a wave doubles the cell. The softest mode there has 51% of its kinetic energy on Sm and 47% on Sb, and moves the atoms mostly perpendicular to c. Sm moves furthest.", "It's calculated as a metal, without LO–TO splitting, so if the real crystal has a gap, the top of each band of modes may be too low.", "The remaining notes are on the crystal's structure and ground state.", "The ground state's bands, in r²SCAN, touch or overlap only slightly, and that functional can close a real gap."]}, "run_times": {"this_property": ["Our DFT code, r²SCAN single point, 50 runs: from 19 s (6 atoms, 864 k-points) to 2.5 min (24 atoms, 216 k-points) on 16 vCPUs, summing to 62 min.", "phonopy, phonon spectrum and thermal properties from given force constants (6 atoms): 2 s on 4 vCPUs (Intel Xeon).", "phonopy, phonon density of states from given force constants (6 atoms): 1 s on 4 vCPUs (Intel Xeon).", "phonopy, phonon dispersion from given force constants (6 atoms): 1 s on 4 vCPUs (Intel Xeon).", "Together these used 17 vCPU-hours."]}}